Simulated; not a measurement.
{"series": "recombinative desorption, as the cover of the other sites changes (reaction: Cl* + H* → HCl(g); crystal: Ge; face: (001)-2×1; at the two atoms of one dimer (Ge–Cl and Sn–H))", "what_changes": "the cover of the other sites", "about": "These values are gathered from the members' own records, and the series may have further members that aren't given here. A pair of members is compared in the methods that have both. The methods disagree on it if two put it in opposite orders, each by more than any stated margin, and it's otherwise too close to tell if one is within that margin. Signs are counted likewise. A percentage is null where the mean size is within the margin. Agreement between methods doesn't show that they're right.", "quantities": [{"quantity": "the barrier from the lowest earlier minimum on the surface to the saddle, in eV", "methods_and_checks": [{"for": ["Cl", "H"], "about": "Plane-wave PAW DFT on slabs in the DFT code, with no zero-point terms. A learned potential proposed the structures, r²SCAN+rVV10 converged them, and any other method is a single point on those. This sort of step missed our check against measurements. Against 6 measured barriers to the desorption of H₂ from Si, Ge and diamond, and of HCl and HBr from Ge, with zero-point terms added and the lowest of our mechanisms for each, r²SCAN+rVV10 was off by 0.33 eV on average (15% of their mean size), and too high in 4. On the same structures the error was 0.34 eV (15%) in HSE06-D3(BJ), 0.43 eV (19%) in rev-vdW-DF2, 0.49 eV (21%) in RPBE. Of 8 differences over 0.3 eV between those cases, r²SCAN+rVV10 had the right sign in 8, and was off by 0.63 eV (39%) on average. Most of the references rest on desorption peaks with an assumed prefactor, and are uncertain by about 15%. The largest misses, on diamond, are each for one mechanism. RPBE has no dispersion term, so can put a state that dispersion binds, as it does a large adsorbed molecule, far too high. The methods' agreement is therefore also counted without it. A value “on a cluster” is a hybrid's on the slab, corrected to the named method on a cluster that is cut from it, and so isn't independent of that hybrid's."}, {"for": ["none"], "about": "Plane-wave PAW DFT on slabs in the DFT code, with no zero-point terms. A learned potential proposed the structures, r²SCAN+rVV10 converged them, and any other method is a single point on those. This sort of step missed our check against measurements. Against 6 measured barriers to the desorption of H₂ from Si, Ge and diamond, and of HCl and HBr from Ge, with zero-point terms added and the lowest of our mechanisms for each, r²SCAN+rVV10 was off by 0.33 eV on average (15% of their mean size), and too high in 4. On the same structures the error was 0.34 eV (15%) in HSE06-D3(BJ), 0.43 eV (19%) in rev-vdW-DF2, 0.49 eV (21%) in RPBE. Of 8 differences over 0.3 eV between those cases, r²SCAN+rVV10 had the right sign in 8, and was off by 0.63 eV (39%) on average. Most of the references rest on desorption peaks with an assumed prefactor, and are uncertain by about 15%. The largest misses, on diamond, are each for one mechanism. RPBE has no dispersion term, so can put a state that dispersion binds, as it does a large adsorbed molecule, far too high. The methods' agreement is therefore also counted without it."}], "members": [{"member": "Cl", "r²SCAN+rVV10": 1.38, "HSE06-D3(BJ)": 1.47, "rev-vdW-DF2": 1.13, "RPBE": 1.19, "ωB97M-V on a cluster": 1.73}, {"member": "H", "r²SCAN+rVV10": 1.54, "HSE06-D3(BJ)": 1.62, "rev-vdW-DF2": 1.28, "RPBE": 1.34, "ωB97M-V on a cluster": 1.87}, {"member": "none", "r²SCAN+rVV10": 1.44, "HSE06-D3(BJ)": 1.53, "rev-vdW-DF2": 1.23, "RPBE": 1.28}], "agreement": {"margin": 0.03, "all methods but RPBE and ωB97M-V on a cluster": {"on_each_member's_sign": {"agree": 3, "disagree": 0}, "on_each_pair's_order": {"agree": 3, "disagree": 0}}, "all methods": {"on_each_member's_sign": {"agree": 3, "disagree": 0}, "on_each_pair's_order": {"agree": 3, "disagree": 0}}, "HSE06-D3(BJ) against r²SCAN+rVV10": {"on_each_member's_sign": {"agree": 3, "disagree": 0}, "on_each_pair's_order": {"agree": 3, "disagree": 0}, "mean_difference": 0.0867, "mean_absolute_difference_as_percent_of_the_mean_size": 6.0, "mean_absolute_difference_in_changes_between_members_as_percent_of_their_mean_size": 6.2}, "rev-vdW-DF2 against r²SCAN+rVV10": {"on_each_member's_sign": {"agree": 3, "disagree": 0}, "on_each_pair's_order": {"agree": 3, "disagree": 0}, "mean_difference": -0.24, "mean_absolute_difference_as_percent_of_the_mean_size": 16.5, "mean_absolute_difference_in_changes_between_members_as_percent_of_their_mean_size": 31.2}, "RPBE against r²SCAN+rVV10": {"on_each_member's_sign": {"agree": 3, "disagree": 0}, "on_each_pair's_order": {"agree": 3, "disagree": 0}, "mean_difference": -0.183, "mean_absolute_difference_as_percent_of_the_mean_size": 12.6, "mean_absolute_difference_in_changes_between_members_as_percent_of_their_mean_size": 25.0}, "ωB97M-V on a cluster against r²SCAN+rVV10": {"on_each_member's_sign": {"agree": 2, "disagree": 0}, "on_each_pair's_order": {"agree": 1, "disagree": 0}, "mean_difference": 0.34, "mean_absolute_difference_as_percent_of_the_mean_size": 23.3, "mean_absolute_difference_in_changes_between_members_as_percent_of_their_mean_size": 12.5}}}, {"quantity": "the largest rise on the whole way from the reactants to the products, any desorption included, in eV", "methods_and_checks": [{"for": ["Cl", "H"], "about": "Plane-wave PAW DFT on slabs in the DFT code, with no zero-point terms. A learned potential proposed the structures, r²SCAN+rVV10 converged them, and any other method is a single point on those. This sort of step missed our check against measurements. Against 6 measured barriers to the desorption of H₂ from Si, Ge and diamond, and of HCl and HBr from Ge, with zero-point terms added and the lowest of our mechanisms for each, r²SCAN+rVV10 was off by 0.33 eV on average (15% of their mean size), and too high in 4. On the same structures the error was 0.34 eV (15%) in HSE06-D3(BJ), 0.43 eV (19%) in rev-vdW-DF2, 0.49 eV (21%) in RPBE. Of 8 differences over 0.3 eV between those cases, r²SCAN+rVV10 had the right sign in 8, and was off by 0.63 eV (39%) on average. Most of the references rest on desorption peaks with an assumed prefactor, and are uncertain by about 15%. The largest misses, on diamond, are each for one mechanism. RPBE has no dispersion term, so can put a state that dispersion binds, as it does a large adsorbed molecule, far too high. The methods' agreement is therefore also counted without it. A value “on a cluster” is a hybrid's on the slab, corrected to the named method on a cluster that is cut from it, and so isn't independent of that hybrid's."}, {"for": ["none"], "about": "Plane-wave PAW DFT on slabs in the DFT code, with no zero-point terms. A learned potential proposed the structures, r²SCAN+rVV10 converged them, and any other method is a single point on those. This sort of step missed our check against measurements. Against 6 measured barriers to the desorption of H₂ from Si, Ge and diamond, and of HCl and HBr from Ge, with zero-point terms added and the lowest of our mechanisms for each, r²SCAN+rVV10 was off by 0.33 eV on average (15% of their mean size), and too high in 4. On the same structures the error was 0.34 eV (15%) in HSE06-D3(BJ), 0.43 eV (19%) in rev-vdW-DF2, 0.49 eV (21%) in RPBE. Of 8 differences over 0.3 eV between those cases, r²SCAN+rVV10 had the right sign in 8, and was off by 0.63 eV (39%) on average. Most of the references rest on desorption peaks with an assumed prefactor, and are uncertain by about 15%. The largest misses, on diamond, are each for one mechanism. RPBE has no dispersion term, so can put a state that dispersion binds, as it does a large adsorbed molecule, far too high. The methods' agreement is therefore also counted without it."}], "members": [{"member": "Cl", "r²SCAN+rVV10": 1.53, "HSE06-D3(BJ)": 1.48, "rev-vdW-DF2": 1.13, "RPBE": 1.19, "ωB97M-V on a cluster": 1.73}, {"member": "H", "r²SCAN+rVV10": 1.73, "HSE06-D3(BJ)": 1.71, "rev-vdW-DF2": 1.34, "RPBE": 1.34, "ωB97M-V on a cluster": 1.87}, {"member": "none", "r²SCAN+rVV10": 1.56, "HSE06-D3(BJ)": 1.53, "rev-vdW-DF2": 1.23, "RPBE": 1.28}], "agreement": {"margin": 0.03, "all methods but RPBE and ωB97M-V on a cluster": {"on_each_member's_sign": {"agree": 3, "disagree": 0}, "on_each_pair's_order": {"agree": 2, "disagree": 0, "too_close_to_tell": 1}}, "all methods": {"on_each_member's_sign": {"agree": 3, "disagree": 0}, "on_each_pair's_order": {"agree": 2, "disagree": 0, "too_close_to_tell": 1}}, "HSE06-D3(BJ) against r²SCAN+rVV10": {"on_each_member's_sign": {"agree": 3, "disagree": 0}, "on_each_pair's_order": {"agree": 2, "disagree": 0, "too_close_to_tell": 1}, "mean_difference": -0.0333, "mean_absolute_difference_as_percent_of_the_mean_size": 2.1, "mean_absolute_difference_in_changes_between_members_as_percent_of_their_mean_size": 15.0}, "rev-vdW-DF2 against r²SCAN+rVV10": {"on_each_member's_sign": {"agree": 3, "disagree": 0}, "on_each_pair's_order": {"agree": 2, "disagree": 0, "too_close_to_tell": 1}, "mean_difference": -0.373, "mean_absolute_difference_as_percent_of_the_mean_size": 23.2, "mean_absolute_difference_in_changes_between_members_as_percent_of_their_mean_size": 35.0}, "RPBE against r²SCAN+rVV10": {"on_each_member's_sign": {"agree": 3, "disagree": 0}, "on_each_pair's_order": {"agree": 2, "disagree": 0, "too_close_to_tell": 1}, "mean_difference": -0.337, "mean_absolute_difference_as_percent_of_the_mean_size": 21.0, "mean_absolute_difference_in_changes_between_members_as_percent_of_their_mean_size": 55.0}, "ωB97M-V on a cluster against r²SCAN+rVV10": {"on_each_member's_sign": {"agree": 2, "disagree": 0}, "on_each_pair's_order": {"agree": 1, "disagree": 0}, "mean_difference": 0.17, "mean_absolute_difference_as_percent_of_the_mean_size": 10.4, "mean_absolute_difference_in_changes_between_members_as_percent_of_their_mean_size": 30.0}}}, {"quantity": "the reaction energy, in eV", "methods_and_checks": [{"for": ["Cl", "H"], "about": "Plane-wave PAW DFT on slabs in the DFT code, with no zero-point terms. A learned potential proposed the structures, r²SCAN+rVV10 converged them, and any other method is a single point on those. This sort of step missed our check against measurements. Against 6 measured barriers to the desorption of H₂ from Si, Ge and diamond, and of HCl and HBr from Ge, with zero-point terms added and the lowest of our mechanisms for each, r²SCAN+rVV10 was off by 0.33 eV on average (15% of their mean size), and too high in 4. On the same structures the error was 0.34 eV (15%) in HSE06-D3(BJ), 0.43 eV (19%) in rev-vdW-DF2, 0.49 eV (21%) in RPBE. Of 8 differences over 0.3 eV between those cases, r²SCAN+rVV10 had the right sign in 8, and was off by 0.63 eV (39%) on average. Most of the references rest on desorption peaks with an assumed prefactor, and are uncertain by about 15%. The largest misses, on diamond, are each for one mechanism. RPBE has no dispersion term, so can put a state that dispersion binds, as it does a large adsorbed molecule, far too high. The methods' agreement is therefore also counted without it. A value “on a cluster” is a hybrid's on the slab, corrected to the named method on a cluster that is cut from it, and so isn't independent of that hybrid's."}, {"for": ["none"], "about": "Plane-wave PAW DFT on slabs in the DFT code, with no zero-point terms. A learned potential proposed the structures, r²SCAN+rVV10 converged them, and any other method is a single point on those. This sort of step missed our check against measurements. Against 6 measured barriers to the desorption of H₂ from Si, Ge and diamond, and of HCl and HBr from Ge, with zero-point terms added and the lowest of our mechanisms for each, r²SCAN+rVV10 was off by 0.33 eV on average (15% of their mean size), and too high in 4. On the same structures the error was 0.34 eV (15%) in HSE06-D3(BJ), 0.43 eV (19%) in rev-vdW-DF2, 0.49 eV (21%) in RPBE. Of 8 differences over 0.3 eV between those cases, r²SCAN+rVV10 had the right sign in 8, and was off by 0.63 eV (39%) on average. Most of the references rest on desorption peaks with an assumed prefactor, and are uncertain by about 15%. The largest misses, on diamond, are each for one mechanism. RPBE has no dispersion term, so can put a state that dispersion binds, as it does a large adsorbed molecule, far too high. The methods' agreement is therefore also counted without it."}], "members": [{"member": "Cl", "r²SCAN+rVV10": 1.53, "HSE06-D3(BJ)": 1.48, "rev-vdW-DF2": 1.09, "RPBE": 0.72, "ωB97M-V on a cluster": 1.58}, {"member": "H", "r²SCAN+rVV10": 1.73, "HSE06-D3(BJ)": 1.71, "rev-vdW-DF2": 1.34, "RPBE": 1.05, "ωB97M-V on a cluster": 1.81}, {"member": "none", "r²SCAN+rVV10": 1.56, "HSE06-D3(BJ)": 1.53, "rev-vdW-DF2": 1.22, "RPBE": 0.91}], "agreement": {"margin": 0.03, "all methods but RPBE and ωB97M-V on a cluster": {"on_each_member's_sign": {"agree": 3, "disagree": 0}, "on_each_pair's_order": {"agree": 2, "disagree": 0, "too_close_to_tell": 1}}, "all methods": {"on_each_member's_sign": {"agree": 3, "disagree": 0}, "on_each_pair's_order": {"agree": 2, "disagree": 0, "too_close_to_tell": 1}}, "HSE06-D3(BJ) against r²SCAN+rVV10": {"on_each_member's_sign": {"agree": 3, "disagree": 0}, "on_each_pair's_order": {"agree": 2, "disagree": 0, "too_close_to_tell": 1}, "mean_difference": -0.0333, "mean_absolute_difference_as_percent_of_the_mean_size": 2.1, "mean_absolute_difference_in_changes_between_members_as_percent_of_their_mean_size": 15.0}, "rev-vdW-DF2 against r²SCAN+rVV10": {"on_each_member's_sign": {"agree": 3, "disagree": 0}, "on_each_pair's_order": {"agree": 2, "disagree": 0, "too_close_to_tell": 1}, "mean_difference": -0.39, "mean_absolute_difference_as_percent_of_the_mean_size": 24.3, "mean_absolute_difference_in_changes_between_members_as_percent_of_their_mean_size": 50.0}, "RPBE against r²SCAN+rVV10": {"on_each_member's_sign": {"agree": 3, "disagree": 0}, "on_each_pair's_order": {"agree": 2, "disagree": 0, "too_close_to_tell": 1}, "mean_difference": -0.713, "mean_absolute_difference_as_percent_of_the_mean_size": 44.4, "mean_absolute_difference_in_changes_between_members_as_percent_of_their_mean_size": 80.0}, "ωB97M-V on a cluster against r²SCAN+rVV10": {"on_each_member's_sign": {"agree": 2, "disagree": 0}, "on_each_pair's_order": {"agree": 1, "disagree": 0}, "mean_difference": 0.065, "mean_absolute_difference_as_percent_of_the_mean_size": 4.0, "mean_absolute_difference_in_changes_between_members_as_percent_of_their_mean_size": 15.0}}}]}